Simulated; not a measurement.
{"series": "recombinative desorption, as the site changes (reaction: H* + H* → H₂(g); crystal: Si; face: (001)-2×1; cover of the other sites: none; a guest atom: with one P atom in the nearest like top site that isn't bonded to the site)", "what_changes": "the site", "about": "These values are gathered from the members' own records, and the series may have further members that aren't given here. A pair of members is compared in the methods that have both. The methods disagree on it if two put it in opposite orders, each by more than any stated margin, and it's otherwise too close to tell if one is within that margin. Signs are counted likewise. A percentage is null where the mean size is within the margin. Agreement between methods doesn't show that they're right.", "quantities": [{"quantity": "the barrier from the lowest earlier minimum on the surface to the saddle, in eV", "methods_and_checks": ["Plane-wave PAW DFT on slabs in the DFT code, with no zero-point terms. A learned potential proposed the structures, r²SCAN+rVV10 converged them, and any other method is a single point on those. This sort of step missed our check against measurements. Against 6 measured barriers to the desorption of H₂ from Si, Ge and diamond, and of HCl and HBr from Ge, with zero-point terms added and the lowest of our mechanisms for each, r²SCAN+rVV10 was off by 0.33 eV on average (15% of their mean size), and too high in 4. On the same structures the error was 0.34 eV (15%) in HSE06-D3(BJ), 0.43 eV (19%) in rev-vdW-DF2, 0.49 eV (21%) in RPBE. Of 8 differences over 0.3 eV between those cases, r²SCAN+rVV10 had the right sign in 8, and was off by 0.63 eV (39%) on average. Most of the references rest on desorption peaks with an assumed prefactor, and are uncertain by about 15%. The largest misses, on diamond, are each for one mechanism. RPBE has no dispersion term, so can put a state that dispersion binds, as it does a large adsorbed molecule, far too high. The methods' agreement is therefore also counted without it."], "members": [{"member": "at neighbouring atoms of two dimers in one row (Si–H and Si–H)", "note": "Its own record lists a doubt. In one of its states a bare dimer is flat, and the methods disagree on what that costs. The program warned of one of its states in rev-vdW-DF2.", "r²SCAN+rVV10": 2.28, "HSE06-D3(BJ)": 2.25, "rev-vdW-DF2": 2.03, "RPBE": 2.09}, {"member": "at the two atoms of one dimer (Si–H and Si–H)", "r²SCAN+rVV10": 2.57, "HSE06-D3(BJ)": 2.53, "rev-vdW-DF2": 2.41, "RPBE": 2.43}], "agreement": {"margin": 0.03, "all methods but RPBE": {"on_each_member's_sign": {"agree": 2, "disagree": 0}, "on_each_pair's_order": {"agree": 1, "disagree": 0}}, "all methods": {"on_each_member's_sign": {"agree": 2, "disagree": 0}, "on_each_pair's_order": {"agree": 1, "disagree": 0}}, "HSE06-D3(BJ) against r²SCAN+rVV10": {"on_each_member's_sign": {"agree": 2, "disagree": 0}, "on_each_pair's_order": {"agree": 1, "disagree": 0}, "mean_difference": -0.035, "mean_absolute_difference_as_percent_of_the_mean_size": 1.4, "mean_absolute_difference_in_changes_between_members_as_percent_of_their_mean_size": 3.4}, "rev-vdW-DF2 against r²SCAN+rVV10": {"on_each_member's_sign": {"agree": 2, "disagree": 0}, "on_each_pair's_order": {"agree": 1, "disagree": 0}, "mean_difference": -0.205, "mean_absolute_difference_as_percent_of_the_mean_size": 8.5, "mean_absolute_difference_in_changes_between_members_as_percent_of_their_mean_size": 31.0}, "RPBE against r²SCAN+rVV10": {"on_each_member's_sign": {"agree": 2, "disagree": 0}, "on_each_pair's_order": {"agree": 1, "disagree": 0}, "mean_difference": -0.165, "mean_absolute_difference_as_percent_of_the_mean_size": 6.8, "mean_absolute_difference_in_changes_between_members_as_percent_of_their_mean_size": 17.2}}}, {"quantity": "the largest rise on the whole way from the reactants to the products, any desorption included, in eV", "methods_and_checks": ["Plane-wave PAW DFT on slabs in the DFT code, with no zero-point terms. A learned potential proposed the structures, r²SCAN+rVV10 converged them, and any other method is a single point on those. This sort of step missed our check against measurements. Against 6 measured barriers to the desorption of H₂ from Si, Ge and diamond, and of HCl and HBr from Ge, with zero-point terms added and the lowest of our mechanisms for each, r²SCAN+rVV10 was off by 0.33 eV on average (15% of their mean size), and too high in 4. On the same structures the error was 0.34 eV (15%) in HSE06-D3(BJ), 0.43 eV (19%) in rev-vdW-DF2, 0.49 eV (21%) in RPBE. Of 8 differences over 0.3 eV between those cases, r²SCAN+rVV10 had the right sign in 8, and was off by 0.63 eV (39%) on average. Most of the references rest on desorption peaks with an assumed prefactor, and are uncertain by about 15%. The largest misses, on diamond, are each for one mechanism. RPBE has no dispersion term, so can put a state that dispersion binds, as it does a large adsorbed molecule, far too high. The methods' agreement is therefore also counted without it."], "members": [{"member": "at neighbouring atoms of two dimers in one row (Si–H and Si–H)", "note": "Its own record lists a doubt. In one of its states a bare dimer is flat, and the methods disagree on what that costs. The program warned of one of its states in rev-vdW-DF2.", "r²SCAN+rVV10": 2.28, "HSE06-D3(BJ)": 2.25, "rev-vdW-DF2": 2.03, "RPBE": 2.09}, {"member": "at the two atoms of one dimer (Si–H and Si–H)", "r²SCAN+rVV10": 2.57, "HSE06-D3(BJ)": 2.53, "rev-vdW-DF2": 2.41, "RPBE": 2.43}], "agreement": {"margin": 0.03, "all methods but RPBE": {"on_each_member's_sign": {"agree": 2, "disagree": 0}, "on_each_pair's_order": {"agree": 1, "disagree": 0}}, "all methods": {"on_each_member's_sign": {"agree": 2, "disagree": 0}, "on_each_pair's_order": {"agree": 1, "disagree": 0}}, "HSE06-D3(BJ) against r²SCAN+rVV10": {"on_each_member's_sign": {"agree": 2, "disagree": 0}, "on_each_pair's_order": {"agree": 1, "disagree": 0}, "mean_difference": -0.035, "mean_absolute_difference_as_percent_of_the_mean_size": 1.4, "mean_absolute_difference_in_changes_between_members_as_percent_of_their_mean_size": 3.4}, "rev-vdW-DF2 against r²SCAN+rVV10": {"on_each_member's_sign": {"agree": 2, "disagree": 0}, "on_each_pair's_order": {"agree": 1, "disagree": 0}, "mean_difference": -0.205, "mean_absolute_difference_as_percent_of_the_mean_size": 8.5, "mean_absolute_difference_in_changes_between_members_as_percent_of_their_mean_size": 31.0}, "RPBE against r²SCAN+rVV10": {"on_each_member's_sign": {"agree": 2, "disagree": 0}, "on_each_pair's_order": {"agree": 1, "disagree": 0}, "mean_difference": -0.165, "mean_absolute_difference_as_percent_of_the_mean_size": 6.8, "mean_absolute_difference_in_changes_between_members_as_percent_of_their_mean_size": 17.2}}}, {"quantity": "the reaction energy, in eV", "methods_and_checks": ["Plane-wave PAW DFT on slabs in the DFT code, with no zero-point terms. A learned potential proposed the structures, r²SCAN+rVV10 converged them, and any other method is a single point on those. This sort of step missed our check against measurements. Against 6 measured barriers to the desorption of H₂ from Si, Ge and diamond, and of HCl and HBr from Ge, with zero-point terms added and the lowest of our mechanisms for each, r²SCAN+rVV10 was off by 0.33 eV on average (15% of their mean size), and too high in 4. On the same structures the error was 0.34 eV (15%) in HSE06-D3(BJ), 0.43 eV (19%) in rev-vdW-DF2, 0.49 eV (21%) in RPBE. Of 8 differences over 0.3 eV between those cases, r²SCAN+rVV10 had the right sign in 8, and was off by 0.63 eV (39%) on average. Most of the references rest on desorption peaks with an assumed prefactor, and are uncertain by about 15%. The largest misses, on diamond, are each for one mechanism. RPBE has no dispersion term, so can put a state that dispersion binds, as it does a large adsorbed molecule, far too high. The methods' agreement is therefore also counted without it."], "members": [{"member": "at neighbouring atoms of two dimers in one row (Si–H and Si–H)", "note": "Its own record lists a doubt. In one of its states a bare dimer is flat, and the methods disagree on what that costs.", "r²SCAN+rVV10": 2.03, "HSE06-D3(BJ)": 1.94, "rev-vdW-DF2": 1.6, "RPBE": 1.47}, {"member": "at the two atoms of one dimer (Si–H and Si–H)", "r²SCAN+rVV10": 2.13, "HSE06-D3(BJ)": 2.1, "rev-vdW-DF2": 1.87, "RPBE": 1.74}], "agreement": {"margin": 0.03, "all methods but RPBE": {"on_each_member's_sign": {"agree": 2, "disagree": 0}, "on_each_pair's_order": {"agree": 1, "disagree": 0}}, "all methods": {"on_each_member's_sign": {"agree": 2, "disagree": 0}, "on_each_pair's_order": {"agree": 1, "disagree": 0}}, "HSE06-D3(BJ) against r²SCAN+rVV10": {"on_each_member's_sign": {"agree": 2, "disagree": 0}, "on_each_pair's_order": {"agree": 1, "disagree": 0}, "mean_difference": -0.06, "mean_absolute_difference_as_percent_of_the_mean_size": 2.9, "mean_absolute_difference_in_changes_between_members_as_percent_of_their_mean_size": 60.0}, "rev-vdW-DF2 against r²SCAN+rVV10": {"on_each_member's_sign": {"agree": 2, "disagree": 0}, "on_each_pair's_order": {"agree": 1, "disagree": 0}, "mean_difference": -0.345, "mean_absolute_difference_as_percent_of_the_mean_size": 16.6, "mean_absolute_difference_in_changes_between_members_as_percent_of_their_mean_size": 170.0}, "RPBE against r²SCAN+rVV10": {"on_each_member's_sign": {"agree": 2, "disagree": 0}, "on_each_pair's_order": {"agree": 1, "disagree": 0}, "mean_difference": -0.475, "mean_absolute_difference_as_percent_of_the_mean_size": 22.8, "mean_absolute_difference_in_changes_between_members_as_percent_of_their_mean_size": 170.0}}}]}